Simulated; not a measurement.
{"formula": "CsKU2O7", "space_group": "P4/mmm", "property": "band gap", "method": {"name": "HSE06, without phonons or spin–orbit coupling, but for the values that name the coupling", "program": "dft", "known_error": "In our three tests on gaps that end in an empty f level, HSE06 without spin–orbit coupling lay 0 to 1.1 eV above the measured optical gap."}, "notes": ["The change that spin–orbit coupling makes to the gap is from HSE06 made self-consistent with it."], "structure": {"cell": {"a": 4.259, "c": 10.942}, "sites": [["Cs", "1a", 0, 0, 0], ["K", "1b", 0, 0, 0.5], ["U", "2h", 0.5, 0.5, 0.3056], ["O", "1d", 0.5, 0.5, 0.5], ["O", "2h", 0.5, 0.5, 0.1343], ["O", "4i", 0, 0.5, 0.3174]], "relaxed_in": "r²SCAN", "starting_structure": "a calculated one from the Alexandria database"}, "values": {"band_gap_eV": 3.48, "gap_type": "indirect", "valence_top_at": "Γ", "conduction_bottom_at": "M", "least_direct_gap_eV": 3.64, "least_direct_gap_at": "Γ", "band_gap_with_spin_orbit_eV": 2.78, "least_direct_gap_with_spin_orbit_eV": 3.18}, "ground_state": {"method": "r²SCAN", "program": "dft", "energy_above_hull_meV_per_atom": 34, "band_gap_eV": 1.87, "band_gap_with_spin_orbit_eV": 1.31, "magnetic_order": "none"}, "run_times": {"this_property": ["HSE06 single point, 2 runs (11 atoms): 21 s (16 k-points) and 27 s (64 k-points) on 16 vCPUs (Intel Xeon).", "HSE06+SOC single point (11 atoms, 16 k-points): 80 s on 16 vCPUs (Intel Xeon).", "Together these used 34 vCPU-minutes."]}}